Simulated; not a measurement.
{"series": "Permittivity and gap: perovskite SrZrO₃ with 2 M for Sr and 1 O vacancy in 8 formula units, in the lowest arrangement found, stress-free", "what_changes": "M", "about": "These values are gathered from the members' own records, and the series may have further members that aren't given here. A pair of members is compared in the methods that have both. The methods disagree on it if two put it in opposite orders, each by more than any stated margin, and it's otherwise too close to tell if one is within that margin. Signs are counted likewise. A percentage is null where the mean size is within the margin. Agreement between methods doesn't show that they're right.", "quantities": [{"quantity": "1000 over the mean static permittivity", "methods_and_checks": ["DFT in VASP at 0 K, in small ordered cells, from structures that the learned potential PET-MAD proposed. Each functional has its own relaxations. A ferroelectric cell's permittivity is that of one frozen domain. So a dopant or strain that makes it more polar can lower it here, and yet raise it at room temperature, by bringing the Curie point nearer. No such permittivity has a check against measurements. Of the checks against measurements that bear on such cells, r²SCAN+rVV10 passed 2 and missed 1, as the members' records say. It missed the check of changes with doping and alloying. A doped cell is one arrangement in one shape of cell, either of which can decide the sign of a change."], "members": [{"member": "K", "note": "As the cell repeats, its added K atoms form endless rows of sites under 4 Å apart. By formal charges, its ions' shifts give a polarisation in µC/cm² of 2.8 in r²SCAN+rVV10, 3.4 in PBEsol and 3.4 in the LDA. Its own record lists a doubt.", "r²SCAN+rVV10": 31.0, "PBEsol": 28.5, "LDA": 32.1}, {"member": "Na", "note": "As the cell repeats, its added Na atoms form endless rows of sites under 4 Å apart. By formal charges, its ions' shifts give a polarisation in µC/cm² of 5.9 in r²SCAN+rVV10, 6.4 in PBEsol and 7.4 in the LDA. Its own record lists a doubt.", "r²SCAN+rVV10": 31.4, "PBEsol": 28.4, "LDA": 31.9}], "agreement": {"margin": 0.4, "all methods": {"on_each_member's_sign": {"agree": 2, "disagree": 0}, "on_each_pair's_order": {"agree": 0, "disagree": 0, "too_close_to_tell": 1}}, "PBEsol against r²SCAN+rVV10": {"on_each_member's_sign": {"agree": 2, "disagree": 0}, "on_each_pair's_order": {"agree": 0, "disagree": 0, "too_close_to_tell": 1}, "mean_difference": -2.75, "mean_absolute_difference_as_percent_of_the_mean_size": 8.8, "mean_absolute_difference_in_changes_between_members_as_percent_of_their_mean_size": null}, "LDA against r²SCAN+rVV10": {"on_each_member's_sign": {"agree": 2, "disagree": 0}, "on_each_pair's_order": {"agree": 0, "disagree": 0, "too_close_to_tell": 1}, "mean_difference": 0.8, "mean_absolute_difference_as_percent_of_the_mean_size": 2.6, "mean_absolute_difference_in_changes_between_members_as_percent_of_their_mean_size": null}}}, {"quantity": "the permittivity between fields of ±1 MV/cm along the most polarisable axis", "methods_and_checks": ["DFT in VASP at 0 K, in small ordered cells, from structures that the learned potential PET-MAD proposed. Each functional has its own relaxations. For such cells it has no check against measurements. A doped cell is one arrangement in one shape of cell, either of which can decide the sign of a change."], "members": [{"member": "K", "note": "As the cell repeats, its added K atoms form endless rows of sites under 4 Å apart. Its own record lists a doubt.", "r²SCAN+rVV10": 34.0, "PBEsol": 37.4, "LDA": 32.3}, {"member": "Na", "note": "As the cell repeats, its added Na atoms form endless rows of sites under 4 Å apart. Its own record lists a doubt.", "r²SCAN+rVV10": 32.4, "PBEsol": 37.7, "LDA": 32.9}], "agreement": {"margin": 1.0, "all methods": {"on_each_member's_sign": {"agree": 2, "disagree": 0}, "on_each_pair's_order": {"agree": 0, "disagree": 0, "too_close_to_tell": 1}}, "PBEsol against r²SCAN+rVV10": {"on_each_member's_sign": {"agree": 2, "disagree": 0}, "on_each_pair's_order": {"agree": 0, "disagree": 0, "too_close_to_tell": 1}, "mean_difference": 4.35, "mean_absolute_difference_as_percent_of_the_mean_size": 13.1, "mean_absolute_difference_in_changes_between_members_as_percent_of_their_mean_size": 118.8}, "LDA against r²SCAN+rVV10": {"on_each_member's_sign": {"agree": 2, "disagree": 0}, "on_each_pair's_order": {"agree": 0, "disagree": 0, "too_close_to_tell": 1}, "mean_difference": -0.6, "mean_absolute_difference_as_percent_of_the_mean_size": 3.3, "mean_absolute_difference_in_changes_between_members_as_percent_of_their_mean_size": 137.5}}}, {"quantity": "the gap, in eV", "methods_and_checks": ["DFT in VASP at 0 K, in small ordered cells, from structures that the learned potential PET-MAD proposed. Each functional has its own relaxations, but for the hybrids and any G₀W₀, which are on the r²SCAN+rVV10 structures. Of the checks against measurements that bear on such cells, HSE06 passed 1 and missed none, as the members' records say. A doped cell is one arrangement in one shape of cell, either of which can decide the sign of a change."], "members": [{"member": "K", "note": "As the cell repeats, its added K atoms form endless rows of sites under 4 Å apart. Its own record lists a doubt.", "r²SCAN+rVV10": 3.26, "PBEsol": 2.91, "LDA": 2.92, "HSE06": 4.32, "dielectric-dependent hybrid": 4.79}, {"member": "Na", "note": "As the cell repeats, its added Na atoms form endless rows of sites under 4 Å apart. Its own record lists a doubt.", "r²SCAN+rVV10": 3.25, "PBEsol": 2.93, "LDA": 2.95, "HSE06": 4.38, "dielectric-dependent hybrid": 4.87}], "agreement": {"margin": 0.02, "all methods": {"on_each_member's_sign": {"agree": 2, "disagree": 0}, "on_each_pair's_order": {"agree": 0, "disagree": 0, "too_close_to_tell": 1}}, "PBEsol against r²SCAN+rVV10": {"on_each_member's_sign": {"agree": 2, "disagree": 0}, "on_each_pair's_order": {"agree": 0, "disagree": 0, "too_close_to_tell": 1}, "mean_difference": -0.335, "mean_absolute_difference_as_percent_of_the_mean_size": 10.3, "mean_absolute_difference_in_changes_between_members_as_percent_of_their_mean_size": null}, "LDA against r²SCAN+rVV10": {"on_each_member's_sign": {"agree": 2, "disagree": 0}, "on_each_pair's_order": {"agree": 0, "disagree": 0, "too_close_to_tell": 1}, "mean_difference": -0.32, "mean_absolute_difference_as_percent_of_the_mean_size": 9.8, "mean_absolute_difference_in_changes_between_members_as_percent_of_their_mean_size": null}, "HSE06 against r²SCAN+rVV10": {"on_each_member's_sign": {"agree": 2, "disagree": 0}, "on_each_pair's_order": {"agree": 0, "disagree": 0, "too_close_to_tell": 1}, "mean_difference": 1.1, "mean_absolute_difference_as_percent_of_the_mean_size": 33.6, "mean_absolute_difference_in_changes_between_members_as_percent_of_their_mean_size": null}, "dielectric-dependent hybrid against r²SCAN+rVV10": {"on_each_member's_sign": {"agree": 2, "disagree": 0}, "on_each_pair's_order": {"agree": 0, "disagree": 0, "too_close_to_tell": 1}, "mean_difference": 1.58, "mean_absolute_difference_as_percent_of_the_mean_size": 48.4, "mean_absolute_difference_in_changes_between_members_as_percent_of_their_mean_size": null}}}]}